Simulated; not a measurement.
{"formula": "Ac2ZnTiO6", "space_group": "P4mm", "property": "effective masses", "method": {"name": "r²SCAN without spin–orbit coupling or phonons, as the bare bands' conductivity masses, averaged over each edge's carriers at 300 K", "program": "The DFT code and BoltzTraP2 26.3.1", "known_error": "We have no test on bands as narrow as its electrons', whose masses depend strongly on the functional, and whose real carriers often hop as small polarons, while in our tests the holes' masses of nine semiconductors were 13% off HSE06's."}, "notes": ["A carrier's mass is the harmonic mean over directions.", "The distance to the next band is the least at one k-point, among the states within 0.1 eV of the edge.", "Spin–orbit coupling on its heavy atoms can change the masses markedly.", "The remaining notes are on the crystal's structure and ground state.", "The gap in r²SCAN is typically 20 to 30% too narrow, by our tests."], "caution": "Some of these results are doubtful; see the notes after them.", "structure": {"cell": {"a": 5.662, "c": 3.987}, "sites": [["Zn", "1a", 0, 0, 0], ["Ac", "2c", 0.5, 0, 0.4889], ["Ti", "1b", 0.5, 0.5, 0.9888], ["O", "1a", 0, 0, 0.5027], ["O", "1b", 0.5, 0.5, 0.5047], ["O", "4d", 0.2611, 0.2611, 0.0086]], "relaxed_in": "r²SCAN", "starting_structure": "a calculated one from the Alexandria database"}, "values": {"electron_mass_mₑ": 3.3, "electron_masses_by_direction_mₑ": {"in the ab plane": 15, "along c": 1.3}, "electron_density_of_states_mass_mₑ": 11, "effective_density_of_conduction_states_at_300_K_per_cm3": 8.7e+20, "conduction_bottom_at": "X", "distance_to_the_next_conduction_band_eV": 0.0, "hole_mass_mₑ": 1.1, "hole_masses_by_direction_mₑ": {"in the ab plane": 1.1, "along c": 0.96}, "hole_density_of_states_mass_mₑ": 1.6, "effective_density_of_valence_states_at_300_K_per_cm3": 5.3e+19, "valence_top_at": "R", "distance_to_the_next_valence_band_eV": 0.93}, "ground_state": {"method": "r²SCAN", "program": "dft", "energy_above_hull_meV_per_atom": 21, "magnetic_order": "none"}, "notes_on_the_results": {"notes": ["HSE06 puts the conduction bottom at Γ, so the electrons' masses may differ from these.", "The remaining notes are on the crystal's structure and ground state.", "The crystal's structure is within 0.1 Å of space group P4/mmm.", "The crystal lies 21 meV per atom above another structure of this formula, one from our own calculations in space group Fm-3m."]}, "run_times": {"this_property": ["r²SCAN single point with band energies (10 atoms, 72 k-points, bands at 54 k-points): 30 s on 4 vCPUs (Intel Xeon).", "r²SCAN single point with band energies, 4 runs (10 atoms, 72 k-points): from 20 s (bands at 266 k-points) to 2.0 min (bands at 320 k-points) on 16 vCPUs (Intel Xeon), summing to 3.3 min.", "BoltzTraP2, band interpolation and Boltzmann transport (10 atoms, 4 bands, 529 irreducible k-points): 4 s on 4 vCPUs (AMD EPYC).", "Together these used 55 vCPU-minutes."]}}